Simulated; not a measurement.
{"formula": "CuP3O8", "space_group": "C2/m", "property": "lattice thermal conductivity", "of": {"temperature_K": 300}, "method": {"name": "harmonic phonons by finite displacements in r²SCAN", "program": "Our DFT code for the forces and phonopy 4.13 for the interpolation, with our own scripts for the force constants and sums", "known_error": "In our tests of r²SCAN, 11 of 136 crystals with a measured structure had an imaginary mode, and in 7 crystals whose lowest mode was at 20i to 73i cm⁻¹, VASP's lay within 9 cm⁻¹ of it."}, "notes": ["Wavevectors q are in the reciprocal axes of the conventional cell.", "The remaining notes are on the crystal's structure and ground state.", "r²SCAN binds monovalent Cu in oxides too weakly against divalent Cu and the metal, by about 0.1 eV for each Cu atom in our test against measurement. So it makes Cu₂O unstable against CuO and Cu, though the real one is stable.", "r²SCAN puts Cu's and Ag's filled d levels too high, so such a compound's gap is typically 0.8 to 1.5 eV too narrow, and can close."], "caution": "The crystal's structure or ground state is in some doubt; see the notes after the results.", "structure": {"cell": {"a": 7.655, "b": 4.846, "c": 8.036, "beta": 100.86}, "sites": [["Cu", "2a", 0, 0, 0], ["P", "2c", 0, 0, 0.5], ["P", "4i", 0.3156, 0, 0.3164], ["O", "4i", 0.2056, 0, 0.4593], ["O", "4i", 0.2182, 0, 0.1395], ["O", "8j", 0.0597, 0.2438, 0.6523]], "relaxed_in": "r²SCAN", "starting_structure": "a calculated one from the Open Quantum Materials Database"}, "values": {"conductivity_W_per_m_K": null}, "ground_state": {"method": "r²SCAN", "program": "our DFT code", "energy_above_hull_meV_per_atom": 77, "magnetic_order": "none"}, "notes_on_the_results": {"notes": ["No conductivity was calculated, since the Boltzmann equation needs every phonon to be real.", "There are imaginary modes at 5 of the 6 wavevectors that were calculated. The lowest calculated mode is 99i cm⁻¹ at the zone-boundary point q = (1, 0, 0). It has 98% of its kinetic energy on O. O moves furthest. So the crystal would distort at 0 K, unless zero-point motion prevents it. Heat can make such a structure stable, which harmonic phonons can't show.", "The remaining notes are on the crystal's structure and ground state.", "The crystal's relaxation moved far from the starting structure."]}, "run_times": {"this_property": ["Our DFT code, r²SCAN single point, 27 runs (12 atoms, 128 k-points): 13 to 30 s each on 4 vCPUs (Intel Xeon), summing to 11 min.", "Our DFT code, r²SCAN single point, 74 runs (24 atoms, 64 k-points): 7 to 29 s each on 16 vCPUs, summing to 16 min.", "Our DFT code, r²SCAN DFPT permittivity and Born charges with their ground state (12 atoms, 108 k-points, further k-points of its own for the field's response): 20 s on 16 vCPUs (AMD EPYC).", "phonopy, phonon spectrum and thermal properties from given force constants (12 atoms): 4 s on 4 vCPUs (AMD EPYC).", "phonopy, phonon density of states from given force constants (12 atoms): 2 s on 4 vCPUs (AMD EPYC).", "Together these used 5.0 vCPU-hours."]}}